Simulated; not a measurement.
{"formula": "Sr2Cu4AgSb3", "space_group": "P-4m2", "property": "plasma frequency and Fermi velocity", "method": {"name": "r²SCAN", "program": "The DFT code and BoltzTraP2 26.3.1", "known_error": "In our tests on 28 metals, its plasma frequencies missed the measured ones by 13% in the median and were mostly too high, most of all in the magnets Fe and FeSn, at 1.7 and 2.6 times the measured."}, "notes": ["BoltzTraP2 interpolated the bands from 252 irreducible k-points. The sums over the Fermi surface are at 300 K, without spin–orbit coupling. The plasma frequency is Drude's, unscreened. All electrons are taken to have one mean free path λ, which isn't calculated. Correlations that make electrons heavier are left out."], "structure": {"cell": {"a": 4.488, "c": 10.702}, "sites": [["Sr", "2g", 0, 0.5, 0.2453], ["Cu", "1a", 0, 0, 0], ["Cu", "1b", 0.5, 0.5, 0], ["Cu", "2g", 0, 0.5, 0.6274], ["Ag", "1c", 0.5, 0.5, 0.5], ["Sb", "1d", 0, 0, 0.5], ["Sb", "2g", 0, 0.5, 0.8668]], "relaxed_in": "r²SCAN", "starting_structure": "a calculated one from the Alexandria database"}, "values": {"plasma_frequency_eV": 3.52, "rms_fermi_velocity_1e5_m_per_s": 6.43, "resistivity_times_mean_free_path_1e-16_ohm_m2": 27.6, "lowest_plasma_frequency_eV": 2.28, "highest_plasma_frequency_eV": 3.99, "resistivity_times_mean_free_path_along_best_axis_1e-16_ohm_m2": 22.3, "resistivity_times_mean_free_path_along_worst_axis_1e-16_ohm_m2": 52.9}, "ground_state": {"method": "r²SCAN", "program": "dft", "energy_above_hull_meV_per_atom": 48, "magnetic_order": "none"}, "notes_on_the_results": {"notes": ["The plasma frequency is 3.99 eV in the ab plane and 2.28 along c, with a root mean square of 3.52. On their own k-mesh, these sums have 0.25 states per eV and atom at the Fermi level.", "The resistivity times λ is 22.3 × 10⁻¹⁶ Ω m² in the ab plane and 52.9 along c, with a harmonic mean of 27.6."]}, "run_times": {"this_property": ["r²SCAN single point with band energies (10 atoms, 196 k-points, bands at 50 k-points): 31 s on 4 vCPUs (AMD EPYC).", "r²SCAN single point with band energies, 4 runs (10 atoms, 196 k-points): from 20 s (bands at 105 k-points) to 49 s (bands at 320 k-points) on 16 vCPUs, summing to 2.2 min.", "BoltzTraP2, band interpolation and Boltzmann transport, 3 runs (10 atoms, 5 bands): from 4 s (50 irreducible k-points) to 7 s (105 irreducible k-points) on 4 vCPUs (Intel Xeon), summing to 17 s.", "Together these used 39 vCPU-minutes."]}}